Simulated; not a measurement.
{"formula": "Zr3S", "space_group": "Cmcm", "property": "relaxed structure and formation energy", "method": {"name": "r²SCAN", "program": "dft", "known_error": "On compounds other than oxides and halides in our tests, it missed measured formation enthalpies by 0.06 eV per atom and volumes by 1.6% on average. Its competing phases and elements may have used any of our builds. Put on one zero, their energies agreed within 0.13 meV per atom in nine of ten, but about one magnetic run in fifty ended in another state."}, "notes": ["A learned potential took the relaxation's first steps, and DFT finished it. No distortion of lower symmetry was looked for, except any that an order of spins or orbitals brings, so the crystal may be unstable against one.", "The hull is built from a list of measured and predicted phases of these elements, in the same method. Most of those were relaxed by a learned potential and then loosely by DFT, which in a few left the potential's cell as it was.", "In our tests the cohesive energies of 22 transition metals missed by 0.4 eV per atom on average, and a compound carries its elements' errors in proportion.", "The states at the Fermi level are averaged over about 0.1 eV.", "A label such as Zr1 counts that element's sites, in the structure's order.", "The formation energy is relative to ω-Zr (lower in r²SCAN than its usual form) and orthorhombic S₈."], "caution": "Some of these results are doubtful; see the notes after them.", "values": {"formation_energy_eV_per_atom": -0.913, "energy_above_hull_meV_per_atom": 28, "cohesive_energy_eV_per_atom": 5.92, "band_gap_eV": 0.0, "states_at_fermi_level_per_eV_per_atom": 0.5, "unenhanced_sommerfeld_coefficient_mJ_per_K2_per_mol_of_atoms": 1.17, "density_g_per_cm3": 6.49, "volume_Å3_per_atom": 19.56, "magnetic_order": "none", "dimensions_of_bonding": 3, "is_polar": false, "nearest_neighbours_Å": {"Zr–S": 2.67}, "neighbours": {"Zr1": "3 S (2 at 2.83 and 1 at 2.92 Å) and 12 Zr (8 at 3.21, 2 at 3.53 and 2 at 3.63 Å)", "Zr2": "3 S (2 at 2.67 and 1 at 2.84 Å) and 11 Zr at 2.94 to 3.63 Å", "S": "9 Zr at 2.67 to 2.92 Å"}, "lowest_mixture_of_other_formulas": [{"formula": "Zr9S2", "space_group": "I4_1/amd", "share_of_atoms": 0.55, "formation_energy_eV_per_atom": -0.687, "structure_is_from": "the Materials Project"}, {"formula": "Zr2S", "space_group": "Pnnm", "share_of_atoms": 0.45, "formation_energy_eV_per_atom": -1.25, "structure_is_from": "the Materials Project"}], "energy_above_that_mixture_meV_per_atom": 28}, "structure": {"cell": {"a": 3.634, "b": 10.164, "c": 8.474}, "sites": [["Zr", "4c", 0, 0.057, 0.25], ["Zr", "8f", 0, 0.3603, 0.046], ["S", "4c", 0, 0.7702, 0.25]], "relaxed_in": "r²SCAN", "before_relaxation": {"source": "a calculated one from the Alexandria database", "space_group": "Cmcm", "cell": {"a": 3.648, "b": 10.206, "c": 8.461}, "sites": [["Zr", "4c", 0, 0.0559, 0.25], ["Zr", "8f", 0, 0.3602, 0.0472], ["S", "4c", 0, 0.7681, 0.25]]}}, "notes_on_the_results": {"notes": ["Through its 3 S, Zr1 shares edges with 2 Zr, and corners with 20 Zr (Zr–S–Zr 69 to 140°). Through its 3 S, Zr2 shares edges with 4 Zr, and corners with 16 Zr (Zr–S–Zr 69 to 140°).", "Learned potentials relaxed some other structures of this formula and put them higher, and DFT didn't calculate them, so one may still be lower. The nearest is in space group I-4, and is estimated to lie about 35 meV per atom higher.", "The relaxed crystal is itself among the listed phases, one from Alexandria.", "No lower state came from starting with parallel spins."]}, "run_times": {"relaxation_and_ground_state": ["The learned potential PET-MAD, first guess at the structure, which DFT may not use (8 atoms): 12 s on 4 vCPUs (Intel Xeon).", "r²SCAN single point, 5 runs (8 atoms): from 10 s (240 k-points, spin-polarised, light settings) to 20 s (600 k-points) on 4 vCPUs (AMD EPYC), summing to 71 s.", "r²SCAN relaxation, 2 runs (8 atoms): 9 s (240 k-points, 6 steps) and 11 s (600 k-points, 5 steps) on 16 vCPUs (AMD EPYC).", "r²SCAN single point with band energies (8 atoms, 288 k-points, bands at 238 k-points): 9 s on 16 vCPUs (AMD EPYC).", "Together these used 13 vCPU-minutes."]}}